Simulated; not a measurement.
{"formula": "AsP3", "space_group": "Pm", "property": "phonon spectrum", "method": {"name": "harmonic phonons by finite displacements in r²SCAN+rVV10", "program": "The DFT code for the forces and phonopy 4.13 for the dynamical matrices, with our own scripts for the force constants, their interpolation and the sums", "known_error": "In our tests on crystals that r²SCAN makes metals without moments, the entropy at 298 K was typically 2% from the measured one and at worst 13% too low (13 crystals), the highest optical frequency at Γ, without any longitudinal shift, typically 4% and at worst 14% (14), and the zone's boundary wasn't tested. Those tests had phonopy's usual interpolation, and not this one, which hasn't been tested against measurement. It's least sure for the softest sound waves, which it can make too stiff or too soft, and so for the displacements, above all in layers, chains or molecules."}, "notes": ["The force constants are from frozen waves at 8 distinct wavevectors, on a superlattice that is at least 7 Å across.", "The electrons are smeared by 0.15 eV, which weakens any anomaly that comes from the Fermi surface.", "The sums over the modes are given whether or not the crystal survives to each temperature, and leave out anharmonicity, thermal expansion and the electrons' part.", "The k-points can move a metal's low modes far: in our tests a denser mesh raised one by half in one metal, and made a large imaginary one real in another.", "An instability that the Fermi surface causes between the calculated wavevectors could be missed, as could a weak one to a uniform strain.", "The Debye temperature is that of a Debye spectrum with the same mean frequency, and can lie far from the usual one, which rests on the sound waves.", "Wavevectors q are in the reciprocal axes of the conventional cell."], "caution": "Some of these results are doubtful; see the notes after them.", "values": {"has_imaginary_modes": false, "highest_frequency_cm-1": 407, "optical_frequencies_at_gamma_cm-1": [117, 139, 181, 209, 267, 296, 318, 350, 397], "frequencies_at_zone_boundary_cm-1": {"q = (1/2, 0, 0)": [57, 82, 96, 111, 150, 183, 278, 300, 307, 314, 378, 390], "q = (0, 0, 1/2)": [70, 93, 122, 145, 148, 166, 249, 311, 341, 352, 363, 405], "q = (1/2, 0, 1/2)": [85, 104, 108, 147, 162, 196, 281, 305, 349, 368, 395, 407], "q = (0, 1/2, 1/2)": [108, 119, 128, 153, 198, 208, 218, 266, 288, 294, 331, 363], "q = (0, 1/2, 0)": [110, 149, 155, 185, 189, 210, 229, 304, 328, 338, 357, 363], "q = (1/2, 1/2, 1/2)": [126, 133, 150, 180, 198, 202, 263, 280, 294, 301, 319, 378], "q = (1/2, 1/2, 0)": [139, 145, 165, 170, 203, 209, 272, 305, 332, 335, 385, 393]}, "dispersion_cm-1": {"(ζ, 0, 0)": {"ζ = 0": [0, 0, 0, 117, 139, 181, 209, 267, 296, 318, 350, 397], "ζ = 1/8*": [21, 28, 55, 113, 136, 183, 222, 269, 298, 319, 355, 395], "ζ = 1/4*": [40, 53, 100, 107, 128, 186, 252, 273, 301, 321, 367, 391], "ζ = 3/8*": [52, 73, 99, 118, 136, 185, 277, 283, 305, 319, 376, 389], "ζ = 1/2": [57, 82, 96, 111, 150, 183, 278, 300, 307, 314, 378, 390]}, "(0, ζ, 0)": {"ζ = 0": [0, 0, 0, 117, 139, 181, 209, 267, 296, 318, 350, 397], "ζ = 1/8*": [32, 49, 82, 122, 161, 182, 212, 278, 308, 317, 349, 388], "ζ = 1/4*": [66, 93, 138, 143, 180, 197, 225, 302, 313, 332, 347, 368], "ζ = 3/8*": [96, 129, 157, 171, 182, 210, 237, 306, 325, 336, 356, 358], "ζ = 1/2": [110, 149, 155, 185, 189, 210, 229, 304, 328, 338, 357, 363]}, "(0, 0, ζ)": {"ζ = 0": [0, 0, 0, 117, 139, 181, 209, 267, 296, 318, 350, 397], "ζ = 1/8*": [25, 40, 47, 117, 141, 181, 217, 274, 304, 322, 355, 396], "ζ = 1/4*": [48, 78, 90, 115, 144, 180, 233, 290, 320, 334, 363, 396], "ζ = 3/8*": [63, 100, 108, 130, 146, 174, 245, 305, 335, 347, 364, 401], "ζ = 1/2": [70, 93, 122, 145, 148, 166, 249, 311, 341, 352, 363, 405]}}, "density_of_states": {"bin_width_cm-1": 25, "percent_of_modes": [0, 1, 3, 6, 10, 11, 6, 9, 5, 3, 4, 6, 11, 10, 8, 7, 0]}, "mean_frequency_cm-1": 232, "mean_frequency_by_element_cm-1": {"As": 156, "P": 257}, "debye_temperature_of_the_mean_frequency_K": 445, "widest_gap_cm-1": 0, "zero_point_energy_meV_per_atom": 43.1, "vibrational_free_energy_meV_per_atom": {"50 K": 43, "100 K": 41, "200 K": 27, "298 K": 4, "600 K": -107, "1000 K": -312}, "vibrational_entropy_J_per_K_mol_atoms": {"50 K": 1.8, "100 K": 7.2, "200 K": 18.1, "298 K": 26.5, "600 K": 42.9, "1000 K": 55.4}, "isochoric_heat_capacity_J_per_K_mol_atoms": {"50 K": 4.3, "100 K": 11.6, "200 K": 19.5, "298 K": 22.2, "600 K": 24.2, "1000 K": 24.7}, "isochoric_specific_heat_at_298_K_J_per_g_K": 0.528, "mean_on_site_force_constant_N_per_m": {"As": 129, "P": 138}, "rms_displacement_along_one_axis_at_298_K_Å": {"As": 0.086, "P": 0.093}, "rms_displacement_along_one_axis_at_0_K_Å": {"As": 0.042, "P": 0.052}, "rms_displacement_by_axis_at_298_K_Å": {"As": {"a": 0.09, "b": 0.075, "c": 0.094}, "P": {"a": 0.093, "b": 0.079, "c": 0.107}}}, "structure": {"cell": {"a": 5.264, "b": 3.523, "c": 3.881, "beta": 96.71}, "sites": [["As", "1a", 0, 0, 0], ["P", "1a", 0.4745, 0, 0.0874], ["P", "1b", 0.5177, 0.5, 0.4726], ["P", "1b", 0.9502, 0.5, 0.5796]], "relaxed_in": "r²SCAN+rVV10", "starting_structure": "a calculated one from the Alexandria database"}, "ground_state": {"method": "r²SCAN+rVV10", "program": "dft", "energy_above_hull_meV_per_atom": 77, "magnetic_order": "none"}, "notes_on_the_results": {"notes": ["For the interpolation, each force constant is shared among its pair's periodic images, with weights that fall as the seventh power of their distance, and the shares are then adjusted to meet Born and Huang's conditions of rotational invariance and zero stress. That leaves the modes at the superlattice's own wavevectors as they were calculated.", "The zone's boundary is listed only where a wave doubles the cell. The softest mode there has 60% of its kinetic energy on P and 40% on As, and moves the atoms mostly along c. P moves furthest.", "The spectrum has no gap wider than 6 cm⁻¹.", "The displacements are rough, since they rest on long waves that slide layers, chains or molecules past one another.", "The dispersion's lines are in the reciprocal axes of the conventional cell, and run from Γ up to the wave that doubles the primitive cell. A point with * is interpolated, which is least sure for the lowest branches, and can make a real mode imaginary, or an imaginary one real. On a superlattice under 10 Å across, a low mode with * can be off by half or more, as one was in our test of HfVGe.", "The remaining notes are on the crystal's structure and ground state.", "The crystal's relaxation moved far from the starting structure.", "Started from a learned potential's guess instead, DFT relaxes the crystal into another form, with space group Pm and 23.54 Å³ per atom, which is 5 meV per atom lower.", "Another structure of this formula, one from Alexandria in space group Cm, lies 16 meV per atom below the crystal."]}, "run_times": {"this_property": ["r²SCAN+rVV10 single point, 65 runs: from 8 s (4 atoms, 1,920 k-points) to 47 s (8 atoms, 960 k-points) on 16 vCPUs, summing to 22 min.", "phonopy, phonon spectrum and thermal properties from given force constants (4 atoms): 2 s on 4 vCPUs (AMD EPYC).", "phonopy, phonon spectrum and thermal properties from given force constants (4 atoms): 1 s on 1 vCPU (Intel Xeon).", "phonopy, phonon density of states from given force constants (4 atoms): 1 s on 1 vCPU (Intel Xeon).", "phonopy, phonon dispersion from given force constants (4 atoms): 1 s on 1 vCPU (Intel Xeon).", "Together these used 5.8 vCPU-hours."]}}